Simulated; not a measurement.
{"formula": "Ag2In2GeS6", "space_group": "Cc", "property": "large polarons", "method": {"name": "r²SCAN, by Fröhlich's model and Feynman's solution of it, from the band masses, the Born charges and the vibrations at Γ", "program": "dft", "known_error": "In our tests on six simple semiconductors and halides, the electrons' coupling lay within 20% of the value that follows from measurements in five (listed by Devreese, arXiv:cond-mat/0004497) and was half of it in CuCl (whose measured phonon we took from memory), and holes, edges of d or f bands and compounds of Pb, Bi or Po weren't tested."}, "notes": ["Spin–orbit coupling is left out. Where an edge is made of the levels of In, other than s levels, it can change that carrier's mass severalfold, and the other values change with the mass.", "Masses are in electron masses, at the polar phonons' energy from each band edge, and α is the Fröhlich coupling. The model leaves out short-range forces, which can trap a carrier whatever its α.", "The remaining notes are on the crystal's structure and ground state.", "r²SCAN puts Cu's and Ag's filled d levels too high, so such a compound's gap is typically 0.6 to 1.1 eV too narrow, and can close."], "caution": "Some of these results are doubtful; see the notes after them.", "values": {"electron_frohlich_coupling": 0.834, "electron_polaron_binding_meV": 21, "electron_polaron_mass_m_e": 0.28, "hole_frohlich_coupling": 1.86, "hole_polaron_binding_meV": 46, "hole_polaron_mass_m_e": 1.6, "mean_longitudinal_polar_phonon_meV": 24}, "structure": {"cell": {"a": 12.338, "b": 7.255, "c": 12.313, "beta": 109.51}, "sites": [["Ag", "4a", 0, 0.0888, 0], ["Ag", "4a", 0.1991, 0.2845, 0.6499], ["In", "4a", 0.0192, 0.4062, 0.3017], ["In", "4a", 0.3398, 0.0652, 0.9984], ["Ge", "4a", 0.2724, 0.235, 0.2431], ["S", "4a", 0.0085, 0.2613, 0.4812], ["S", "4a", 0.1985, 0.0065, 0.8007], ["S", "4a", 0.2005, 0.2579, 0.0542], ["S", "4a", 0.2207, 0.4841, 0.3175], ["S", "4a", 0.3929, 0.2243, 0.6142], ["S", "4a", 0.4608, 0.2405, 0.2961]], "relaxed_in": "r²SCAN", "starting_structure": "a calculated one from the Materials Project"}, "ground_state": {"method": "r²SCAN", "program": "dft", "energy_above_hull_meV_per_atom": 0, "magnetic_order": "none"}, "notes_on_the_results": {"notes": ["ε∞ is 6.00 and ε₀ is 10.2, and 1/ε∞ − 1/ε₀, as a mean over directions, is 0.0680. The longitudinal polar modes that screen most lie between 9 and 52 meV. One mean stands for them only roughly.", "Electrons, at Γ: the conductivity mass is 0.24, and α uses ⟨√m⟩² = 0.24. Summed over the polar modes, α is 0.83, and with a mean phonon of 24 meV the length √(ħ/2mω) is 25.5 Å. The polaron is bound by 20.6 meV, and its mass is 0.28.", "Holes, at Γ: the conductivity mass is 1.1, and α uses ⟨√m⟩² = 1.2. Summed over the polar modes, α is 1.86, and with a mean phonon of 24 meV the length √(ħ/2mω) is 11.5 Å. The polaron is bound by 46.5 meV, and its mass is 1.6.", "With so narrow a calculated gap, ε∞ and a light band's mass can be far off, and the polarons' values with them.", "The remaining notes are on the crystal's structure and ground state.", "Learned potentials relaxed some other structures of this formula and put them higher, and DFT didn't calculate them, so one may still be lower."]}, "run_times": {"this_property": ["r²SCAN DFPT Γ-point phonons, permittivity and Born charges with their ground state (22 atoms, 63 k-points, further k-points of its own for the field's response): 5.3 min on 16 vCPUs (AMD EPYC).", "r²SCAN single point with band energies (22 atoms, 24 k-points, bands at 105 k-points): 50 s on 16 vCPUs (AMD EPYC).", "Together these used 99 vCPU-minutes."]}}